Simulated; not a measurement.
{"what": "Decomposition of CH2CCHNH2 in the gas", "formula": "C3H5N", "about": "The first step by which one uncharged molecule falls into two, in the gas, which competes with atomic layer deposition. Routes of several steps, chains of radicals, reactions between molecules and those on surfaces weren't searched, and any of them can be far faster. The molecule is a precursor, a co-reactant or a possible by-product of a cycle that deposits a conductor, and may never have been made. Formulas show which atoms are joined, and no multiple bonds.", "method": {"program": "The DFT code, in Gaussian basis sets, with all electrons and scalar relativity (X2C), but for the values that are marked as in plane waves.", "search": "The learned potential OrbMol-v2 searched each species' shapes, conformers and spins. It also ranked the breaking of every bond outside a ring, and the usual eliminations, in which an atom or group moves through a ring of up to six to another that then leaves. It sought the saddles of up to six with low products. DFT followed the loss of each ligand from a metal, and what the potential found likeliest of the rest. Retro-ene steps, those that break two bonds of a ring, and most within one alkyl group weren't searched.", "structures": "The lowest few forms of each low spin, and the saddles, were relaxed in PBE0-D3(BJ), which also gave the harmonic vibrations. That used x2c-TZVPPall on C and H, and the energies' basis on other atoms.", "energies": "Single points on those structures, each with a search for lower electronic states, in x2c-TZVPPall (quadruple zeta from K on) with added diffuse functions, and with no counterpoise correction. Open shells are unrestricted, and so is a singlet where that lowers it. Each species has the spin that is lowest in ωB97M-V, which is the main method, and a saddle has the molecule's. ωB97M(2) is a double hybrid, which can fail badly for a partly filled d shell.", "CCSD(T)": "On restricted Hartree–Fock orbitals, in x2c-TZVPPall, plus MP2's change on going to x2c-QZVPPall with added diffuse functions. Hf to Hg instead have cc-pwCVTZ-PP and cc-pwCVQZ-PP, with core potentials. The valence is correlated, with any shells just under it. It isn't extrapolated to a complete basis.", "plane_waves": "Four functionals that are used on metals' surfaces are shown for comparison, and enter no rate. They are PAW single points on the same structures and spins, with 10 Å or more between periodic images, and cutoffs centred on 510 or 570 eV. RPBE has no dispersion, and optB88-vdW is close kin to rev-vdW-DF2, so their agreement shows little.", "thermal_terms": "An ideal gas of rigid rotors with unscaled harmonic vibrations, in one conformer. The entropy of modes under about 100 cm⁻¹ is damped by Grimme's formula. All the methods share these terms, and the spin–orbit shift.", "charges_and_bond_orders": "Intrinsic charges come from the DFT code's own form of intrinsic atomic orbitals, and bond orders are Wiberg–Mayer indices in similar orbitals.", "rates": "A channel with a saddle has transition-state theory's rate, with no tunnelling. One without is a rough ceiling, as no path was calculated: the equilibrium constant, times the rate at which its products would rejoin at every collision of hard spheres 5 Å across. That ceiling and kT/h cap every channel. A barrier to rejoining, a change of spin or the need to line up can make the real rate lower by powers of ten. Each is then slowed to 100 Pa of N2 by Lindemann and Hinshelwood's formula, with strong collisions and harmonic states. They're forward rates alone, and an error of 10 kJ/mol changes one 8-fold at 300 °C. The shared entropies' error can be tenfold too, and isn't in the spread."}, "check_against_measurements": "On 36 measured main-group bond enthalpies (nearly all to H, halogens or alkyls, and none of them to Ga or In), ωB97M-V is off by a mean of 10 kJ/mol (3.1%), and passes the marks that were set beforehand. A check on 9 measured activation energies (of β-hydride elimination from alkyls of B, Al and Ga, and of the decay of SiH4, Si2H6 and GeH4) missed its marks, as only 5 gave a saddle in PBE0. With ωB97M-V added for such saddles, 9 of the same cases give one, and ωB97M-V is off by a mean of 10 kJ/mol (6.3%), and most on Si2H6, whose saddle lies under its products. Its changes between like molecules are 83% off, and too few are clear for a verdict. Those had too few cases like this molecule's fastest channel to check it. Against 5 measured rates of silanes' and aluminium alkyls' eliminations at high pressure, the rates were off by a mean factor of 18.1 in ωB97M-V, 19.8 in PBE0-D3(BJ) and 86.0 in r²SCAN-D4. As free-energy barriers, in ωB97M-V, 8 differences between them of over 0.2 eV (0.68 on average) were 29% off, and 100% had the right sign. So ωB97M-V missed our pass mark (tenfold, with differences under 50% off and 85% right in sign). No transition metal's rate was checked, nor the slowing at low pressure.", "searched": {"starts_of_the_molecule": 32, "channels_ranked_by_the_learned_potential": 8, "saddles_sought": 2, "saddles_that_it_found": 1}, "doubts": ["A molecule with a ring or a multiple bond often falls apart fastest by a shift of hydrogen, a retro-ene step or its ring's opening, which the total lacks.", "Some of these results are doubtful; see the notes after them."], "channels": [{"reaction": "CH2CCHNH2 → CH2CCH + NH2", "how": "a covalent bond breaks", "products_less_the_molecule": {"enthalpy_at_298_K_kJ_per_mol": {"ωB97M-V": 328.5, "PBE0-D3(BJ)": 326.4, "r²SCAN-D4": 301.1, "ωB97M(2)": 327.1, "CCSD(T)": 318.2}, "agreement": "They agree on its sign, and span 27 kJ/mol, or 8% of ωB97M-V's.", "the_same_in_plane_waves": {"rev-vdW-DF2": 334.4, "r²SCAN+rVV10": 302.9, "optB88-vdW": 322.9, "RPBE": 300.7}, "PBE0-D3(BJ)_entropy_at_298_K_and_1_bar_J_per_mol_K": 157}, "ceiling_on_the_forward_rate_at_300_°C": {"log10_per_s_in_100_Pa_of_N2": {"ωB97M-V": -11.8, "PBE0-D3(BJ)": -11.6, "r²SCAN-D4": -9.6, "ωB97M(2)": -11.7, "CCSD(T)": -11.0}, "in_ωB97M-V": {"at_high_pressure": {"log10_per_s": -11.6, "Arrhenius_energy_kJ_per_mol": 329, "log10_of_the_prefactor_per_s": 18.4}, "log10_of_the_share_of_10_Pa_of_this_reactant_that_this_step_alone_would_split_at_equilibrium": -8.8}}}, {"reaction": "CH2CCHNH2 → CHCCHNH2 + H", "how": "a covalent bond breaks", "products_less_the_molecule": {"enthalpy_at_298_K_kJ_per_mol": {"ωB97M-V": 356.0, "PBE0-D3(BJ)": 347.0, "r²SCAN-D4": 341.8, "ωB97M(2)": 353.9, "CCSD(T)": 356.5}, "agreement": "They agree on its sign, and span 15 kJ/mol, or 4% of ωB97M-V's.", "the_same_in_plane_waves": {"rev-vdW-DF2": 355.0, "r²SCAN+rVV10": 341.5, "optB88-vdW": 351.5, "RPBE": 336.7}, "PBE0-D3(BJ)_entropy_at_298_K_and_1_bar_J_per_mol_K": 122}, "ceiling_on_the_forward_rate_at_300_°C": {"log10_per_s_in_100_Pa_of_N2": {"ωB97M-V": -15.3, "PBE0-D3(BJ)": -14.5, "r²SCAN-D4": -14.0, "ωB97M(2)": -15.1, "CCSD(T)": -15.4}, "in_ωB97M-V": {"at_high_pressure": {"log10_per_s": -15.3, "Arrhenius_energy_kJ_per_mol": 359, "log10_of_the_prefactor_per_s": 17.4}, "log10_of_the_share_of_10_Pa_of_this_reactant_that_this_step_alone_would_split_at_equilibrium": -10.9}}}, {"reaction": "CH2CCHNH2 → CHCCHNH + H2", "how": "H moves from C to H through a ring of 6 atoms, and the bond between that H and N breaks", "products_less_the_molecule": {"enthalpy_at_298_K_kJ_per_mol": {"ωB97M-V": 129.6, "PBE0-D3(BJ)": 150.6, "r²SCAN-D4": 136.9, "ωB97M(2)": 118.1, "CCSD(T)": 112.7}, "agreement": "They agree on its sign, and span 38 kJ/mol, or 29% of ωB97M-V's.", "the_same_in_plane_waves": {"rev-vdW-DF2": 124.5, "r²SCAN+rVV10": 137.1, "optB88-vdW": 118.1, "RPBE": 115.8}, "PBE0-D3(BJ)_entropy_at_298_K_and_1_bar_J_per_mol_K": 114}, "saddle": {"notes": "It's the lowest of 16 tries with the learned potential, refined in PBE0-D3(BJ). It was followed downhill to both sides in PBE0-D3(BJ).", "over_the_molecule": {"enthalpy_at_298_K_kJ_per_mol": {"ωB97M-V": 303.9, "PBE0-D3(BJ)": 297.2, "r²SCAN-D4": 277.1, "ωB97M(2)": 297.9, "CCSD(T)": 291.4}, "agreement": "They agree on its sign, and span 27 kJ/mol, or 9% of ωB97M-V's.", "the_same_in_plane_waves": {"rev-vdW-DF2": 260.4, "r²SCAN+rVV10": 276.2, "optB88-vdW": 261.5, "RPBE": 269.5}, "PBE0-D3(BJ)_entropy_at_298_K_and_1_bar_J_per_mol_K": -14}, "in_PBE0-D3(BJ)": {"imaginary_wavenumber_cm⁻¹": 1228, "breaking": [{"bond": "C–H", "length_Å": 1.581, "PBE0_order": 0.32}, {"bond": "N–H", "length_Å": 1.489, "PBE0_order": 0.32}], "forming": [{"bond": "H–H", "length_Å": 0.92, "PBE0_order": 0.55}], "atoms_Å": "C 0.000 0.000 0.000; H -0.590 -1.390 0.468; H 0.378 0.415 0.913; C -0.064 -0.022 -1.248; C -0.538 -1.087 -2.041; H -1.236 -0.907 -2.857; N -0.227 -2.265 -1.611; H -0.447 -2.054 -0.153; H -0.715 -3.016 -2.087"}}, "forward_rate_at_300_°C": {"log10_per_s_in_100_Pa_of_N2": {"ωB97M-V": -15.4, "PBE0-D3(BJ)": -14.8, "r²SCAN-D4": -12.9, "ωB97M(2)": -14.8, "CCSD(T)": -14.2}, "in_ωB97M-V": {"at_high_pressure": {"log10_per_s": -15.4, "Arrhenius_energy_kJ_per_mol": 308, "log10_of_the_prefactor_per_s": 12.7}, "log10_of_the_share_of_10_Pa_of_this_reactant_that_this_step_alone_would_split_at_equilibrium": -0.9}}}, {"reaction": "CH2CCHNH2 → CH2CCNH + H2", "how": "an elimination", "products_less_the_molecule": {"enthalpy_at_298_K_kJ_per_mol": {"ωB97M-V": 144.5, "PBE0-D3(BJ)": 148.6, "r²SCAN-D4": 128.0, "ωB97M(2)": 141.6, "CCSD(T)": 136.3}, "agreement": "They agree on its sign, and span 21 kJ/mol, or 14% of ωB97M-V's.", "the_same_in_plane_waves": {"rev-vdW-DF2": 114.2, "r²SCAN+rVV10": 129.0, "optB88-vdW": 109.0, "RPBE": 104.4}, "PBE0-D3(BJ)_entropy_at_298_K_and_1_bar_J_per_mol_K": 115}, "saddle": "In 48 tries the learned potential found no saddle that joins these, which doesn't show that there is none. It has no rate."}], "these_channels_together": {"conditions": "10 Pa of the vapour in 100 Pa of N2. In ωB97M-V at 300 °C the fastest is CH2CCHNH2 → CH2CCH + NH2, which has only a ceiling. It's for single molecules, with no oligomer counted.", "fastest_of_them_at_300_°C": "the same in every method", "log10_of_the_ceiling_on_the_forward_rate_per_s": {"100 °C": {"ωB97M-V": -27.7, "PBE0-D3(BJ)": -27.4, "r²SCAN-D4": -23.9, "ωB97M(2)": -27.5, "CCSD(T)": -26.3}, "200 °C": {"ωB97M-V": -18.0, "PBE0-D3(BJ)": -17.8, "r²SCAN-D4": -15.1, "ωB97M(2)": -17.9, "CCSD(T)": -16.9}, "300 °C": {"ωB97M-V": -11.8, "PBE0-D3(BJ)": -11.6, "r²SCAN-D4": -9.6, "ωB97M(2)": -11.7, "CCSD(T)": -11.0}, "400 °C": {"ωB97M-V": -7.6, "PBE0-D3(BJ)": -7.4, "r²SCAN-D4": -5.8, "ωB97M(2)": -7.5, "CCSD(T)": -6.9}}, "spread_across_methods_in_powers_of_ten": {"100 °C": 3.8, "200 °C": 2.9, "300 °C": 2.2, "400 °C": 1.8}, "°C_at_which_the_ceiling_on_the_forward_rate_reaches_0.01_per_s": {"ωB97M-V": 620, "PBE0-D3(BJ)": 610, "r²SCAN-D4": 555, "ωB97M(2)": 615, "CCSD(T)": 595}, "°C_at_which_CH2CCHNH2 → CH2CCH + NH2_alone_would_split_1%_of_10_Pa_of_its_reactant_at_equilibrium": {"ωB97M-V": 770, "PBE0-D3(BJ)": 765, "r²SCAN-D4": 685, "ωB97M(2)": 765, "CCSD(T)": 740}}, "species": [{"species": "CH2CCHNH2", "spin_in_ωB97M-V": "singlet", "in_PBE0-D3(BJ)": {"bond_lengths_Å": {"C–H": [1.09], "C–C": [1.3, 1.31], "C–N": [1.4], "N–H": [1.01]}, "dipole_moment_D": 1.33, "highest_filled_level_eV": -6.06, "orbital_gap_eV": 5.68, "zero_point_energy_kJ_per_mol": 193.4, "entropy_at_298_K_J_per_mol_K": 292, "atoms_Å": "C 0.000 0.000 0.000; H -0.795 0.053 0.740; H 0.916 0.538 0.231; C -0.138 -0.671 -1.106; C -0.244 -1.324 -2.233; H -0.642 -0.807 -3.101; N 0.187 -2.632 -2.482; H 0.374 -3.160 -1.644; H -0.425 -3.144 -3.098"}}, {"species": "CH2CCH", "spin_in_ωB97M-V": "doublet", "in_PBE0-D3(BJ)": {"bond_lengths_Å": {"C–H": [1.06, 1.08], "C–C": [1.22, 1.36]}, "atoms_Å": "C 0.000 0.000 0.000; H -0.911 0.414 0.360; C 1.045 -0.475 -0.413; C 2.213 -1.006 -0.875; H 3.077 -1.087 -0.229; H 2.295 -1.357 -1.895"}}, {"species": "NH2", "spin_in_ωB97M-V": "doublet", "in_PBE0-D3(BJ)": {"bond_lengths_Å": {"N–H": [1.03]}, "atoms_Å": "N 0.000 0.000 0.000; H 0.646 0.150 -0.782; H -0.129 -1.017 0.002"}}, {"species": "CHCCHNH2", "spin_in_ωB97M-V": "doublet", "in_PBE0-D3(BJ)": {"bond_lengths_Å": {"C–H": [1.06, 1.08], "C–C": [1.22, 1.37], "C–N": [1.38], "N–H": [1.01]}, "atoms_Å": "C 0.000 0.000 0.000; H -0.510 0.827 0.430; C 0.582 -0.943 -0.505; C 1.237 -2.012 -1.066; H 0.892 -2.443 -1.996; N 2.413 -2.514 -0.549; H 2.629 -3.470 -0.776; H 2.613 -2.275 0.409"}}, {"species": "H", "spin_in_ωB97M-V": "doublet"}, {"species": "CHCCHNH", "spin_in_ωB97M-V": "singlet", "in_PBE0-D3(BJ)": {"bond_lengths_Å": {"C–H": [1.06, 1.09], "C–C": [1.2, 1.43], "C–N": [1.27], "N–H": [1.02]}, "atoms_Å": "C 0.000 0.000 0.000; H 0.528 0.032 0.923; C -0.597 -0.046 -1.042; C -1.306 -0.087 -2.283; H -1.426 0.868 -2.795; N -1.798 -1.123 -2.827; H -1.620 -1.947 -2.253"}}, {"species": "H2", "spin_in_ωB97M-V": "singlet", "in_PBE0-D3(BJ)": {"bond_lengths_Å": {"H–H": [0.74]}, "atoms_Å": "H 0.000 0.000 0.000; H -0.017 0.678 -0.309"}}, {"species": "CH2CCNH", "spin_in_ωB97M-V": "singlet", "in_PBE0-D3(BJ)": {"bond_lengths_Å": {"C–H": [1.09], "C–C": [1.27, 1.31], "C–N": [1.23], "N–H": [1.02]}, "atoms_Å": "C 0.000 0.000 0.000; H 0.771 0.765 0.042; H -0.347 -0.288 -0.989; C -0.485 -0.544 1.087; C -0.989 -1.104 2.111; N -1.388 -1.562 3.182; H -2.110 -2.274 3.090"}}], "relaxed_again_in_plane_waves": {"method": "From the same search, relaxed in rev-vdW-DF2 with the spin held, and with vibrations by finite differences. Its entropy is harmonic, at 1 bar, with softer modes raised to 50 cm⁻¹.", "species": [{"species": "CH2CCHNH2", "in_rev-vdW-DF2": {"spin": "singlet", "entropy_at_298_K_J_per_mol_K": 288, "wavenumbers_cm⁻¹_(imaginary_as_negative)": "198 233 321 581 593 684 854 868 945 998 1147 1198 1368 1459 1596 1990 2993 3050 3052 3423 3522"}}]}, "notes_on_the_results": {"doubts": ["The total lacks CH2CCHNH2 → CH2CCNH + H2, which has no rate but may be faster."]}, "run_times": ["search over shapes, conformers and spins, with the learned potential OrbMol-v2, 7 runs (2 to 9 atoms): 10 to 24 s each on 4 vCPUs (AMD EPYC, Intel Xeon).", "rev-vdW-DF2 relaxations and vibrations in plane waves, in the DFT code (9 atoms): 522 s on 8 vCPUs (AMD EPYC).", "single points in four functionals in plane waves, in the DFT code, 10 runs (1 to 9 atoms): 43 to 286 s each on 8 vCPUs (AMD EPYC, Intel Xeon).", "PBE0-D3(BJ) relaxations and vibrations, in the DFT code, 8 runs (1 to 9 atoms): 3 to 281 s each on 4 vCPUs (AMD EPYC, Intel Xeon).", "single points in four functionals, with PBE0's charges and bond orders, in the DFT code, 9 runs (1 to 9 atoms): 4 to 139 s each on 4 vCPUs (AMD EPYC, Intel Xeon).", "survey of the ways to fall apart, with the learned potential OrbMol-v2 (9 atoms): 38 s on 4 vCPUs (Intel Xeon).", "CCSD(T) in a triple-zeta basis, and MP2 in a quadruple-zeta one, in the DFT code, 5 runs (7 to 9 atoms): 9 to 35 s each on 8 vCPUs (AMD EPYC, Intel Xeon).", "CCSD(T) in a triple-zeta basis, and MP2 in a quadruple-zeta one, in the DFT code, 4 runs (1 to 6 atoms): 2 to 18 s each on 4 vCPUs (AMD EPYC).", "search for a saddle point, with the learned potential OrbMol-v2, 2 runs (9 atoms): 63 to 168 s each on 4 vCPUs (Intel Xeon).", "PBE0-D3(BJ) saddle search and vibrations, in the DFT code (9 atoms): 278 s on 4 vCPUs (Intel Xeon)."]}